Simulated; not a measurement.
{"formula": "NbFeSb", "space_group": "F-43m", "property": "relaxed structure and ground state", "method": {"name": "vdW-DF-cx", "program": "VASP 6.6.1", "in_general": "The crystal is relaxed with density functional theory in VASP, a plane-wave PAW code, using vdW-DF-cx, a nonlocal van der Waals functional, with spin. DFT starts from a learned potential's guess (PET-MAD or PET-OMat) where that lies near the starting structure, and from the starting structure too where the guess goes far. A few collinear magnetic orders are tried wherever a moment survives, and the relaxation keeps the starting symmetry unless such an order lowers it. All this is at 0 K, for perfectly ordered crystals, without zero-point energy, spin–orbit coupling or a Hubbard U. VASP gives the energies, forces and stresses, and our own optimiser moves the atoms and the cell, with the stress corrected for the finite cutoff."}, "values": {"volume_Å3_per_atom": 17.11, "density_g_per_cm3": 8.75, "formation_energy_eV_per_atom": -0.37, "band_gap_eV": 0.55, "least_direct_gap_eV": 1.24, "magnetic_order": "none"}, "structure": {"cell": {"a": 5.9}, "sites": [["Nb", "4a", 0, 0, 0], ["Fe", "4c", 0.25, 0.25, 0.25], ["Sb", "4b", 0.5, 0.5, 0.5]], "relaxed_in": "vdW-DF-cx", "starting_structure": "a calculated one from the Materials Project", "before_relaxation": {"space_group": "F-43m", "cell": {"a": 5.941}, "sites": [["Nb", "4a", 0, 0, 0], ["Fe", "4c", 0.25, 0.25, 0.25], ["Sb", "4b", 0.5, 0.5, 0.5]]}}, "notes_on_the_results": {"notes": ["Relaxed NbFeSb: space group F-43m, 3 atoms in the primitive cell, 17.11 Å³ per atom, 8.75 g/cm³", "Neighbours: Nb has 4 Fe at 2.55 Å and 6 Sb at 2.95 Å. Fe has 4 Sb at 2.55 Å and 4 Nb at 2.55 Å. Sb has 4 Fe at 2.55 Å and 6 Nb at 2.95 Å.", "Formation energy: −0.370 eV per atom, from bcc Nb (space group Im-3m), ferromagnetic bcc Fe (space group Im-3m) and rhombohedral Sb (space group R-3m).", "Magnetism: no moments survive from a start with parallel spins.", "Band gap (vdW-DF-cx): 0.55 eV, indirect, from L to X. The least direct gap is 1.24 eV, at X."]}, "run_times": {"this_calculation": ["VASP, vdW-DF-cx single point, 3 runs (3 atoms): from 21 s (7×7×7 k-mesh) to 26 s (5×5×5 k-mesh, spin-polarised, light settings) on 16 vCPUs, summing to 72 s.", "The learned potential PET-OMat, finite-difference Hessian to precondition DFT's relaxation (3 atoms): 9 s on 4 vCPUs (AMD EPYC).", "VASP, vdW-DF-cx relaxation (3 atoms, 6×6×6 k-mesh, 3 steps): 59 s on 16 vCPUs (Intel Xeon).", "VASP, vdW-DF-cx single point with band energies (3 atoms, 7×7×7 k-mesh, bands at 118 k-points): 41 s on 16 vCPUs (Intel Xeon).", "Together these used 46 vCPU-minutes."]}}